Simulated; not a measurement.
{"formula": "RbLi3Te2", "space_group": "C2/m", "property": "relaxed structure and formation energy", "method": {"name": "r²SCAN+rVV10", "program": "dft"}, "notes": ["A learned potential took the relaxation's first steps, and DFT finished it. No distortion of lower symmetry was looked for, except any that an order of spins or orbitals brings, so the crystal may be unstable against one.", "The values with spin–orbit coupling rest on a further run, with no atom moved. All the others leave it out.", "The hull is built from a list of measured and predicted phases of these elements, in the same method. Most of those were relaxed by a learned potential and then loosely by DFT, which in a few left the potential's cell as it was.", "A label such as Li1 counts that element's sites, in the structure's order.", "The formation energy is relative to bcc Rb, bcc Li and trigonal Te.", "Our list of phases has no other structure of this formula, so none was compared.", "The gap in r²SCAN+rVV10 is typically 20 to 30% too narrow, by our tests.", "With spin–orbit coupling a gap in r²SCAN+rVV10 is usually too narrow, so it needn't be nearer the real one than the gap without."], "structure": {"cell": {"a": 17.888, "b": 4.656, "c": 8.915, "beta": 114.41}, "sites": [["Rb", "4i", 0.1302, 0, 0.0418], ["Li", "4i", 0.0657, 0, 0.401], ["Li", "4i", 0.3091, 0, 0.5333], ["Li", "4i", 0.4031, 0, 0.3653], ["Te", "4i", 0.2016, 0, 0.6826], ["Te", "4i", 0.4761, 0, 0.7427]], "relaxed_in": "r²SCAN+rVV10", "before_relaxation": {"source": "a calculated one, made by putting other elements into a structure from the Materials Project or the Crystallography Open Database and relaxing it with the learned potential PET-OMat", "space_group": "C2/m", "cell": {"a": 18.069, "b": 4.686, "c": 9.071, "beta": 114.38}, "sites": [["Rb", "4i", 0.132, 0, 0.0417], ["Li", "4i", 0.0651, 0, 0.3988], ["Li", "4i", 0.3102, 0, 0.5368], ["Li", "4i", 0.405, 0, 0.3715], ["Te", "4i", 0.1999, 0, 0.6766], ["Te", "4i", 0.4767, 0, 0.7416]]}}, "values": {"formation_energy_eV_per_atom": -1.176, "energy_above_hull_meV_per_atom": 39, "cohesive_energy_eV_per_atom": 2.96, "band_gap_eV": 2.89, "gap_is_direct": false, "least_direct_gap_eV": 3.03, "density_g_per_cm3": 3.55, "volume_Å3_per_atom": 28.17, "magnetic_order": "none", "formation_energy_with_spin_orbit_eV_per_atom": -1.17, "band_gap_with_spin_orbit_eV": 2.73, "least_direct_gap_with_spin_orbit_eV": 2.87, "dimensions_of_bonding": 3, "is_polar": false, "nearest_neighbours_Å": {"Li–Te": 2.61, "Li–Li": 2.67, "Rb–Te": 3.75}, "neighbours": {"Rb": "7 Te at 3.75 to 3.97 Å and 1 Li at 3.83 Å", "Li1": "3 Te (2 at 2.61 and 1 at 2.68 Å) and 4 Li (2 at 3.02 and 2 at 3.11 Å)", "Li2": "5 Li (1 at 2.67, 2 at 3.03 and 2 at 3.11 Å) and 4 Te (1 at 2.75, 1 at 2.79 and 2 at 2.98 Å) [LiTe₄ tetrahedron, angles 101 to 116°]", "Li3": "4 Li (1 at 2.67, 2 at 3.02 and 1 at 3.30 Å) and 4 Te (1 at 2.70, 2 at 2.91 and 1 at 3.07 Å) [LiTe₄ tetrahedron, uneven bonds, angles 97 to 121°]", "Te1": "6 Li at 2.68 to 2.98 Å and 3 Rb (2 at 3.79 and 1 at 3.91 Å)", "Te2": "5 Li at 2.61 to 3.07 Å and 4 Rb (2 at 3.75 and 2 at 3.97 Å)"}, "lowest_mixture_of_other_formulas": [{"formula": "Li2Te", "space_group": "Fm-3m", "share_of_atoms": 0.5, "formation_energy_eV_per_atom": -1.178, "structure_is_from": "the Materials Project"}, {"formula": "RbLiTe", "space_group": "P4/nmm", "share_of_atoms": 0.5, "formation_energy_eV_per_atom": -1.252, "structure_is_by_analogy": true}], "energy_above_that_mixture_meV_per_atom": 39}, "notes_on_the_results": {"notes": ["Through its 3 Te, Li1 shares edges with 4 Li, and corners with 5 Li (Li–Te–Li 86 to 126°). Through its 4 Te, Li2 shares a face with 1 Li, edges with 4 Li, and corners with 8 Li (Li–Te–Li 95 to 132°). Through its 4 Te, Li3 shares a face with 1 Li, edges with 3 Li, and corners with 9 Li (Li–Te–Li 86 to 132°). That count leaves out Rb.", "The relaxed crystal is itself among the listed phases, one from Alexandria.", "No moments survive from a start with parallel spins.", "The band gap is indirect, from a point near k = (0, 0.06, 0) to a point near k = (1, 0.43, 0). The least direct gap lies at a point near k = (1, 0.4, 0). Here k is in the reciprocal axes of the conventional cell."], "on_the_method": {"known_error": "On compounds with a large volume per atom in our tests, it missed measured formation enthalpies by 0.06 eV per atom and volumes by 1.7% on average. Its competing phases and elements may have used any of our builds. Put on one zero, their energies agreed within 0.13 meV per atom in nine of ten, but about one magnetic run in fifty ended in another state."}}, "run_times": {"relaxation_and_ground_state": ["The learned potential PET-MAD, first guess at the structure, which DFT may not use (12 atoms): 11 s on 4 vCPUs (Intel Xeon).", "r²SCAN+rVV10 single point, 2 runs (12 atoms): 9 s (24 k-points) and 24 s (36 k-points, spin-polarised) on 4 vCPUs (Intel Xeon).", "r²SCAN+rVV10 single point (12 atoms, 135 k-points): 10 s on 16 vCPUs (Intel Xeon).", "r²SCAN+rVV10 relaxation (12 atoms, 36 k-points, 4 steps): 7 s on 16 vCPUs (Intel Xeon).", "r²SCAN+rVV10 single point with band energies, 3 runs (12 atoms, 36 k-points): from 5 s (bands at 30 k-points) to 11 s (bands at 46 k-points) on 16 vCPUs (Intel Xeon), summing to 26 s.", "r²SCAN+rVV10+SOC single point with band energies, 2 runs (12 atoms, 24 k-points): 16 s (with a search for the band edges over many further k-points) and 21 s (bands at 15 k-points) on 16 vCPUs (Intel Xeon).", "Together these used 24 vCPU-minutes."]}}